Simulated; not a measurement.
{"formula": "Li4Ra3P4", "space_group": "Immm", "property": "electric field gradients and quadrupole couplings", "method": {"name": "r²SCAN", "program": "dft", "known_error": "In our tests on 74 crystals, 83 quadrupole couplings of various elements lay typically 10% from the measured ones, and within 25% four times in five, though small ones can be far off."}, "notes": ["The gradients are for atoms at rest. Vzz is the tensor's principal value of largest size. A coupling is the size of eQVzz/h, for the isotope's tabulated quadrupole moment Q (Stone, IAEA, INDC(NDS)-0833, 2021). A site's number counts its element's sites in the structure's order.", "We haven't compared a gradient at Ra1 and Ra2 with measurement, so the known error doesn't cover it.", "The values leave out spin–orbit coupling.", "The remaining notes are on the crystal's structure and ground state.", "Nearly all the compounds of Ra from which the hull is built are copies of like elements' compounds, so a missing competing phase is likelier than usual."], "values": {"sites": {"Li": {"Vzz_1e21_V_per_m2": 0.161, "asymmetry": 0.11, "Vzz_axis": "at 84° to its shortest bond (to P)", "isotope": "7Li", "quadrupole_coupling_size_MHz": 0.156, "highest_NQR_line_MHz": 0.078}, "Ra1": {"Vzz_1e21_V_per_m2": 16.1, "asymmetry": 0.5}, "Ra2": {"Vzz_1e21_V_per_m2": 17.5, "asymmetry": 0.48}, "P1": {"Vzz_1e21_V_per_m2": 10.9, "asymmetry": 0.41}, "P2": {"Vzz_1e21_V_per_m2": -1.65, "asymmetry": 0.32}}}, "structure": {"cell": {"a": 4.669, "b": 7.126, "c": 16.146}, "sites": [["Li", "8l", 0, 0.3076, 0.3143], ["Ra", "2a", 0, 0, 0], ["Ra", "4j", 0.5, 0, 0.3709], ["P", "4h", 0, 0.1588, 0.5], ["P", "4i", 0, 0, 0.2128]], "relaxed_in": "r²SCAN", "starting_structure": "a guess, made by putting other elements into another crystal's structure, with its cell estimated from like compounds, by learned potentials and a fit to DFT's volumes"}, "ground_state": {"method": "r²SCAN", "program": "dft", "energy_above_hull_meV_per_atom": 16, "magnetic_order": "none"}, "notes_on_the_results": {"notes": ["Among the atoms of Li, Vzz lies along 2 different directions.", "The remaining notes are on the crystal's structure and ground state.", "At its size, the gap in r²SCAN is typically 20 to 40% too narrow, by our tests, and can be under half the real one."]}, "run_times": {"this_property": ["r²SCAN single point with electric field gradients (11 atoms, 160 k-points): 16 s on 4 vCPUs (Intel Xeon)."]}}